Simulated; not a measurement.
{"formula": "ScTiAl4", "space_group": "F-43m", "property": "Bader charges", "method": {"name": "r²SCAN, with Bader's analysis of the density", "program": "our DFT code", "known_error": "In our tests on over 100 crystals, our DFT code's and VASP's mean charges of an element differed by 0.01 e in the median, and by about 0.3 e at most, in perchlorates, where our DFT code's match a calculation with all the electrons."}, "notes": ["A Bader charge is not an oxidation state: in a salt it's usually smaller, and in an alloy it also counts how the atoms share the space.", "Our own script averages the atoms' charges, and gives any maximum of the density on a bond between two like atoms of a non-metal or metalloid to those atoms.", "Electrons between the atoms, as in an electride, count as an atom's unless the density has a maximum there.", "The remaining notes are on the crystal's structure and ground state.", "r²SCAN can give a metal moments that are too large, or that the real one lacks, and can choose the wrong order."], "values": {"mean_charges_e": {"Sc": 1.38, "Ti": 0.87, "Al": -0.56}, "mean_basin_volumes_Å3": {"Sc": 12.2, "Ti": 14.8, "Al": 18.7}}, "structure": {"cell": {"a": 7.412}, "sites": [["Sc", "4a", 0, 0, 0], ["Ti", "4c", 0.25, 0.25, 0.25], ["Al", "16e", 0.6247, 0.6247, 0.6247]], "relaxed_in": "r²SCAN", "starting_structure": "a calculated one from the Alexandria database"}, "ground_state": {"method": "r²SCAN", "program": "our DFT code", "energy_above_hull_meV_per_atom": 53, "magnetic_order": "ferromagnetic"}, "run_times": {"this_property": ["Our DFT code, r²SCAN single point with Bader charges (6 atoms, 1,024 k-points, spin-polarised): 34 s on 4 vCPUs (AMD EPYC)."]}}